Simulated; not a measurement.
{"formula": "BiFeSc2O6", "space_group": "R3", "property": "magnetic ordering temperature, exchange couplings and magnons", "method": {"name": "r²SCAN+U (U = 2.5 eV on Fe) fit to collinear orders' energies, with a classical Monte Carlo", "program": "The DFT code and UppASD 6.0.2", "known_error": "On oxides and fluorides with a U it was mostly too low, and came within a quarter of the measured ordering temperature for 7 of 9 in our first test but only 1 of 11 in a second, where it gave 0.1 to 2 times the measured one, and it was far too high for a ferromagnetic iodide."}, "notes": ["The couplings are from the energies of collinear orders, with the relaxed crystal held. 12 runs were made, in cells of up to 40 atoms. The k-meshes have 24 to 49 points.", "The magnons are from linear spin-wave theory without anisotropy.", "The Curie–Weiss temperature is much rougher than an ordering temperature, and can have the wrong sign where couplings compete.", "A coupling's neighbours are the number of such pairs that an atom of its first site has, on average.", "With the same couplings, quantum spins S would have mean-field and Curie–Weiss temperatures (S + 1)/S times as large as these classical ones.", "With a U the couplings and magnons may still be too strong. Classical spins order too low, which can hide that in the temperature.", "The values leave out spin–orbit coupling.", "The remaining notes are on the crystal's structure and ground state.", "In our tests on oxides, the gap in r²SCAN with a U missed measured ones by 0.5 eV on average, and was about as often too wide as too narrow.", "With spin–orbit coupling a gap in r²SCAN+U is usually too narrow, so it needn't be nearer the real one than the gap without.", "r²SCAN+U can choose the wrong magnetic order, or give one to a crystal that really has none."], "structure": {"cell": {"a": 5.441, "c": 14.406}, "sites": [["Bi", "3a", 0, 0, 0], ["Fe", "3a", 0, 0, 0.4822], ["Sc", "3a", 0, 0, 0.2728], ["Sc", "3a", 0, 0, 0.7813], ["O", "9b", 0.017, 0.6686, 0.5416], ["O", "9b", 0.0312, 0.4156, 0.0475]], "relaxed_in": "r²SCAN+U (U = 2.5 eV on Fe)", "starting_structure": "a calculated one from the Alexandria database"}, "values": {"neel_temperature_K": 8.9, "mean_field_temperature_K": 12, "curie_weiss_temperature_K": -5.6, "model_keeps_the_order": true, "magnon_bandwidth_meV": 1.6, "fastest_magnon_speed_km_per_s": 0.79, "slowest_magnon_speed_km_per_s": 0.61, "mean_spins_with_what_they_induce_μB": {"Fe": 5.0}, "chief_couplings": [{"pair": "Fe–Fe", "distance_Å": 5.44, "neighbours": 6, "spins": "67% opposed", "J_meV": -0.02}, {"pair": "Fe–Fe", "distance_Å": 5.74, "neighbours": 6, "spins": "33% opposed", "J_meV": 0.21}, {"pair": "Fe–Fe", "distance_Å": 7.91, "neighbours": 6, "spins": "opposed", "J_meV": -0.43}]}, "ground_state": {"method": "r²SCAN+U", "program": "dft", "energy_above_hull_meV_per_atom": 98, "magnetic_order": "antiferromagnetic"}, "notes_on_the_results": {"notes": ["They are fitted to E = −Σ J e·e over pairs of unit vectors, so a positive J favours parallel spins. There are 3 couplings, out to 7.9 Å, which take in those of longer bonds. The fit misses the energies by 0.02 meV per spin, where those energies span 3.0 meV per spin.", "All of one atom's couplings add up to: Fe +3.05 meV. In such a sum each counts as positive where it favours this order. In the model, parallel spins lie 2.3 meV per spin above this order, with the structure held.", "In the model this order is stable against every small turn, so no spiral, canting or other order lies lower."]}, "run_times": {"this_property": ["r²SCAN+U single point, 10 runs (spin-polarised): from 11 s (20 atoms, 36 k-points) to 29 s (40 atoms, 24 k-points) on 16 vCPUs (AMD EPYC), summing to 3.6 min.", "r²SCAN+U single point, 2 runs (20 atoms, 49 k-points, spin-polarised): 19 to 21 s each on 4 vCPUs (AMD EPYC).", "UppASD, classical Heisenberg Monte Carlo temperature scan with the model's ground state and spin waves (2 spins and 18 couplings per cell, supercells of some thousands of spins): 26 s on 16 vCPUs (AMD EPYC).", "Together these used 67 vCPU-minutes."]}}